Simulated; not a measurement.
{"formula": "C12H36I4O6S6Zn", "space_group": "R-3", "property": "refractive index and optical absorption", "method": {"name": "r²SCAN+rVV10 by independent particles, moved to HSE06's gap, without excitons, local fields, phonons or spin–orbit coupling", "program": "dft", "known_error": "In our tests on three crystals of molecules or rare-gas atoms the refractive index was 6 to 9% too high, partly because their relaxed cells are denser than the measured ones."}, "notes": ["The onsets rest on HSE06's gap, which is too narrow in such crystals, and leave out excitons, which lower a real edge and so take back much of that error, or reverse it. In our two tests, that gap lay 0.3 and 0.4 eV above the measured edge of absorption.", "Coordinates of k are in the reciprocal axes of the conventional cell.", "The remaining notes are on the crystal's structure and ground state.", "In a crystal of molecules, the gap in r²SCAN+rVV10 was typically 35 to 45% narrower than by G₀W₀ in our tests.", "With spin–orbit coupling a gap in r²SCAN+rVV10 is usually too narrow, so it needn't be nearer the real one than the gap without."], "caution": "Some of these results are doubtful; see the notes after them.", "values": {"refractive_index_at_long_wavelengths": 1.98, "electronic_permittivity": 4.01, "refractive_index_at_589_nm": 2.4, "refractive_index_at_589_nm_by_polarisation": {"across c": 1.77, "along c": 3.66}, "birefringence_at_long_wavelengths": 0.7, "birefringence_at_589_nm": 1.89, "abbe_number": null, "onset_of_direct_absorption_at_1_per_μm_eV": 2.49, "onset_above_band_gap_eV": 0.0, "onset_of_direct_absorption_at_10_per_μm_eV": 2.49, "direct_absorption_at_589_nm_per_μm": 0, "efficiency_of_an_ideal_solar_cell_0.5_μm_thick_by_direct_absorption_percent": 6.0}, "structure": {"cell": {"a": 11.649, "c": 19.026}, "sites": [["Zn", "3a", 0, 0, 0], ["H", "18f", 0.0008, 0.3732, 0.2961], ["H", "18f", 0.0158, 0.7353, 0.1685], ["H", "18f", 0.0116, 0.7607, 0.651], ["H", "18f", 0.0136, 0.2486, 0.1949], ["H", "18f", 0.062, 0.613, 0.1898], ["H", "18f", 0.0501, 0.79, 0.3047], ["C", "18f", 0.0112, 0.6585, 0.9859], ["C", "18f", 0.0155, 0.3132, 0.1528], ["O", "18f", 0.0592, 0.1713, 0.0606], ["S", "18f", 0.044, 0.7874, 0.9244], ["I", "6c", 0, 0, 0.2505], ["I", "6c", 0, 0, 0.4234]], "relaxed_in": "r²SCAN+rVV10", "starting_structure": "a measured one from the Crystallography Open Database"}, "ground_state": {"method": "r²SCAN+rVV10", "program": "dft", "energy_above_hull_meV_per_atom": 123, "magnetic_order": "none"}, "notes_on_the_results": {"notes": ["Every transition is moved up by 0.39 eV, which makes the least direct gap 2.49 eV, as in HSE06. That is also its band gap.", "The transition across r²SCAN+rVV10's least direct gap, at a point near k = (0, 0, 0.66), is allowed: its Kane energy 2|p|²/m is 3.20 eV, as a mean over polarisations (0.00 across c and 9.6 along c).", "Some polarisation reaches 1 per μm at 2.49 eV, and each has done so by 4.99 eV. But they don't all reach it at once until 5.18 eV. By axis, it is first reached at 4.99 eV across c and 2.49 eV along c.", "Up to 9 eV, the mean ε₂, smoothed by 0.1 eV, has peaks of 16 at 2.5 eV and 3.9 at 8.7 eV.", "The mean index doesn't rise from 656 nm to 486, where it is 2.24 and 2.04, so it has no Abbe number.", "The mean indices, the absorption, its onsets and the efficiency are from n and k averaged over the three principal polarisations, whose permittivities are the eigenvalues of the complex tensor. The electronic permittivity is the mean of those eigenvalues in the static limit, and so needn't be the mean index squared.", "Sunlight (AM1.5G) offers 6.3 mA/cm² above the band gap of 2.49 eV, of which a film 500 nm thick on a mirror, with no reflection at its front, absorbs 3.0. With only the radiative loss of a perfect absorber with that gap, a film's efficiency would be 6.0%.", "At photon energies where a polarisation has a negative ε₁ and an ε₂ under 0.05, it reflects light and hardly absorbs it, so its k counts as zero in the absorption, the onsets and the efficiency. That holds for a uniform film, and for these smeared lines, which have no far tails. Lines with tails could absorb much of that light, and so could a film of very fine grains, unless all three ε₁ are negative. Counting that k would raise the efficiency from 6.0 to 12.2%. Part of the solar current comes from photon energies at which a polarisation has a negative ε₁, and a flat face would reflect over 90% of its light. Leaving those k out would lower the efficiency from 6.0 to 1.7%.", "Local fields, which are strong in a molecule or a molecular ion, would lower the index most along its bonds, and can halve the birefringence, though they hardly changed a carbonate's. If p, d or f levels of I form a band edge, spin–orbit coupling mixes them, which can shrink the spread between polarisations.", "Spin–orbit coupling, which is left out, narrows the least direct gap by 0.11 eV, and may move the onsets by as much.", "The remaining notes are on the crystal's structure and ground state.", "Its volume ends 7% smaller than in the measured structure from which it began. The calculation leaves out thermal and zero-point expansion."]}, "run_times": {"this_property": ["HSE06 single point with band energies (65 atoms, 3×3×3 k-mesh, bands at 5 k-points): 76 s on 32 vCPUs (Intel Xeon).", "r²SCAN+rVV10 single point with independent-particle optics (65 atoms, 3×3×3 k-mesh, 289 bands, k·p interpolation between the k-points): 24 s on 16 vCPUs (AMD EPYC).", "r²SCAN+rVV10 single point with independent-particle optics (65 atoms, 3×3×3 k-mesh, 1 k-point for the optics, 87 empty bands): 24 s on 16 vCPUs (AMD EPYC).", "Together these used 53 vCPU-minutes."]}}